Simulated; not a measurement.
{"formula": "Y3Pt4Ge13", "space_group": "Cc", "property": "relaxed structure and formation energy", "method": {"name": "r²SCAN", "program": "dft", "known_error": "On alloys and other crystals with few anions or none in our tests, it missed measured formation enthalpies by 0.05 eV per atom and volumes by 1.5% on average. Its competing phases and elements may have used any of our builds. Put on one zero, their energies agreed within 0.13 meV per atom in nine of ten, but about one magnetic run in fifty ended in another state."}, "notes": ["A learned potential took the relaxation's first steps, and DFT finished it. No distortion of lower symmetry was looked for, except any that an order of spins or orbitals brings, so the crystal may be unstable against one.", "The values with spin–orbit coupling rest on a further run, with no atom moved. All the others leave it out.", "The hull is built from a list of measured and predicted phases of these elements, in the same method. Most of those were relaxed by a learned potential and then loosely by DFT, which in a few left the potential's cell as it was.", "In our tests the cohesive energies of 22 transition metals missed by 0.4 eV per atom on average, and a compound carries its elements' errors in proportion.", "The states at the Fermi level are averaged over about 0.1 eV.", "A label such as Y1 counts that element's sites, in the structure's order.", "The formation energy is relative to hcp Y (ferromagnetic in r²SCAN, unlike the real metal; the moments lower that metal by about 40 meV per Y atom), fcc Pt and diamond Ge."], "structure": {"cell": {"a": 12.765, "b": 12.739, "c": 9.122, "beta": 90.45}, "sites": [["Y", "4a", 0, 0.0006, 0], ["Y", "4a", 0.124, 0.3756, 0.7561], ["Y", "4a", 0.3791, 0.1202, 0.755], ["Pt", "4a", 0.0028, 0.249, 0.5041], ["Pt", "4a", 0.0037, 0.252, 1.0024], ["Pt", "4a", 0.2511, -0.0007, 0.4966], ["Pt", "4a", 0.258, 0.4984, 0.5075], ["Ge", "4a", 0.0036, 0.158, 0.7539], ["Ge", "4a", 0.0603, 0.1755, 0.2551], ["Ge", "4a", 0.0748, 0.4281, 0.0802], ["Ge", "4a", 0.093, 0.4114, 0.3927], ["Ge", "4a", 0.1571, 0.015, 0.7496], ["Ge", "4a", 0.1934, 0.1922, 0.5333], ["Ge", "4a", 0.1996, 0.1952, 0.9956], ["Ge", "4a", 0.2489, 0.2437, 0.2546], ["Ge", "4a", 0.3147, 0.4258, 0.2554], ["Ge", "4a", 0.3367, 0.3319, 0.61], ["Ge", "4a", 0.334, 0.3319, 0.9038], ["Ge", "4a", 0.3799, 0.1232, 0.363], ["Ge", "4a", 0.4224, 0.0771, 0.0889]], "relaxed_in": "r²SCAN", "before_relaxation": {"source": "a calculated one from the Materials Project", "space_group": "Cc", "cell": {"a": 12.891, "b": 12.875, "c": 9.17, "beta": 90.49}, "sites": [["Y", "4a", 0, 0.0003, 0], ["Y", "4a", 0.1219, 0.3759, 0.7516], ["Y", "4a", 0.3785, 0.1223, 0.7501], ["Pt", "4a", 0.0001, 0.2502, 0.4984], ["Pt", "4a", 0.0006, 0.2507, 0.9995], ["Pt", "4a", 0.2495, 0.002, 0.4953], ["Pt", "4a", 0.2546, 0.4988, 0.5004], ["Ge", "4a", 0.0058, 0.1601, 0.7496], ["Ge", "4a", 0.0495, 0.1698, 0.2497], ["Ge", "4a", 0.0822, 0.4189, 0.0871], ["Ge", "4a", 0.0916, 0.4104, 0.3883], ["Ge", "4a", 0.1602, 0.0133, 0.7471], ["Ge", "4a", 0.1906, 0.1939, 0.5147], ["Ge", "4a", 0.195, 0.1915, 0.9859], ["Ge", "4a", 0.251, 0.2445, 0.247], ["Ge", "4a", 0.3185, 0.4306, 0.2493], ["Ge", "4a", 0.3338, 0.333, 0.6], ["Ge", "4a", 0.3344, 0.3349, 0.897], ["Ge", "4a", 0.3843, 0.1194, 0.3584], ["Ge", "4a", 0.4239, 0.0723, 0.0797]]}}, "values": {"formation_energy_eV_per_atom": -0.52, "energy_above_hull_meV_per_atom": 93, "cohesive_energy_eV_per_atom": 4.8, "band_gap_eV": 0.0, "states_at_fermi_level_per_eV_per_atom": 0.24, "unenhanced_sommerfeld_coefficient_mJ_per_K2_per_mol_of_atoms": 0.57, "density_g_per_cm3": 8.92, "volume_Å3_per_atom": 18.54, "magnetic_order": "none", "formation_energy_with_spin_orbit_eV_per_atom": -0.513, "band_gap_with_spin_orbit_eV": 0.0, "states_at_fermi_level_with_spin_orbit_per_eV_per_atom": 0.24, "dimensions_of_bonding": 3, "is_polar": true, "nearest_neighbours_Å": {"Ge–Ge": 2.47, "Pt–Ge": 2.52, "Y–Ge": 2.99}, "neighbours": {"Y1": "12 Ge at 3.01 to 3.56 Å and 4 Pt at 3.09 to 3.21 Å", "Y2 and Y3": "12 Ge at 2.99 to 3.58 Å and 4 Pt at 3.15 to 3.27 Å", "Pt1, Pt2, Pt3 and Pt4": "6 Ge at 2.52 to 2.62 Å and 3 Y at 3.09 to 3.27 Å", "Ge1, Ge10 and Ge11": "2 Pt at 2.52 to 2.58 Å, 2 Ge at 2.59 to 2.68 Å and 3 Y at 3.01 to 3.17 Å [more Ge from 3.14 Å]", "Ge2 and Ge6": "7 Ge at 2.56 to 3.33 Å, 2 Pt at 2.55 to 2.60 Å and 3 Y at 3.23 to 3.49 Å", "Ge3, Ge5 and Ge13": "2 Pt at 2.52 to 2.62 Å, 3 Ge at 2.63 to 3.04 Å and 3 Y at 2.99 to 3.14 Å", "Ge4": "2 Pt at 2.58 and 2.59 Å, 5 Ge at 2.68 to 3.19 Å and 3 Y (1 at 3.01, 1 at 3.02 and 1 at 3.37 Å) [2 more Ge at 3.28 to 3.33 Å]", "Ge7": "6 Ge (2 at 2.52 to 2.59 and 4 at 2.98 to 3.36 Å), 2 Pt at 2.56 and 2.60 Å and 3 Y (1 at 3.31, 1 at 3.32 and 1 at 3.56 Å) [1 more Ge at 3.46 Å]", "Ge8": "5 Ge at 2.47 to 2.73 Å", "Ge9": "2 Ge at 2.47 and 2.64 Å, 2 Pt at 2.56 and 2.59 Å and 3 Y (1 at 3.37, 1 at 3.47 and 1 at 3.51 Å) [6 more Ge at 3.11 to 3.46 Å]", "Ge12": "3 Ge (1 at 2.47, 1 at 2.63 and 1 at 2.98 Å), 2 Pt at 2.57 and 2.59 Å and 3 Y (1 at 3.25, 1 at 3.27 and 1 at 3.58 Å) [5 more Ge at 3.24 to 3.53 Å]"}, "lowest_mixture_of_other_formulas": [{"formula": "YPtGe2", "space_group": "Immm", "share_of_atoms": 0.6, "formation_energy_eV_per_atom": -0.937, "structure_is_from": "the Materials Project"}, {"formula": "Ge", "share_of_atoms": 0.275}, {"formula": "Pt2Ge3", "space_group": "Pnma", "share_of_atoms": 0.125, "formation_energy_eV_per_atom": -0.408, "structure_is_from": "the Materials Project"}], "energy_above_that_mixture_meV_per_atom": 93}, "measured": ["Measured on Y3Pt4Ge13 (monoclinic low-temperature form): band gap 0 eV (a metal, no gap)."], "notes_on_the_results": {"notes": ["Another structure of this formula, one from the Materials Project in space group R3c, lies 2 meV per atom above the crystal, which counts as a tie, and has nearly the same volume.", "The relaxed crystal is itself among the listed phases, one from the Materials Project, and the Materials Project or the COD lists a sample in its space group.", "No lower state came from starting with parallel spins."]}, "run_times": {"relaxation_and_ground_state": ["The learned potential PET-MAD, first guess at the structure, which DFT may not use (40 atoms): 16 s on 4 vCPUs (AMD EPYC).", "r²SCAN single point, 5 runs (40 atoms): from 16 s (45 k-points, light settings) to 86 s (128 k-points) on 16 vCPUs, summing to 3.4 min.", "r²SCAN relaxation (40 atoms, 48 k-points, 7 steps): 2.5 min on 16 vCPUs (Intel Xeon).", "r²SCAN single point with band energies (40 atoms, 54 k-points, bands at 89 k-points): 78 s on 16 vCPUs (AMD EPYC).", "r²SCAN single point with density of states (40 atoms, 30 k-points, 240-point k-mesh for the density of states): 90 s on 16 vCPUs (Intel Xeon).", "r²SCAN+SOC single point with density of states (40 atoms, 30 k-points, 240-point k-mesh for the density of states): 9.3 min on 16 vCPUs (Intel Xeon).", "Together these used 4.8 vCPU-hours."]}}